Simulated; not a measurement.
{"formula": "ZnScInSe3", "space_group": "Cmcm", "property": "electronic permittivity and Born charges", "method": {"name": "HSE06 perturbation theory, with the ions held, on the structure from r²SCAN+rVV10", "program": "dft", "known_error": "In our tests of HSE06 on 19 crystals without moments, the electronic permittivity was typically 2% from the measured one, and at worst 35% too low."}, "notes": ["The indices and the reflectance, at normal incidence, hold well below the gap and above the vibrations, and the polarisability is by Clausius and Mossotti's relation. A single permittivity is a mean over directions, and the single index and the reflectance follow from the mean electronic permittivity. The principal indices are listed lowest first, and the birefringence is their spread.", "Tensors have x along a and y in the plane of a and b, and a Born tensor is that of the atom at its site's listed position, with a row for each direction of the field. An element's sites are numbered in the structure's order.", "The structure's stability wasn't tested in HSE06.", "The remaining notes are on the crystal's structure and ground state.", "The gap in r²SCAN+rVV10 is typically 20 to 30% too narrow, by our tests."], "caution": "Some of these results are doubtful; see the notes after them.", "structure": {"cell": {"a": 3.919, "b": 14.25, "c": 10.356}, "sites": [["Zn", "4c", 0, 0.4607, 0.25], ["Sc", "4a", 0, 0, 0], ["In", "4c", 0, 0.7494, 0.25], ["Se", "4c", 0, 0.0669, 0.25], ["Se", "8f", 0, 0.3718, 0.0517]], "relaxed_in": "r²SCAN+rVV10", "starting_structure": "a calculated one from the Open Quantum Materials Database"}, "values": {"electronic_permittivity": 8.59, "refractive_index": 2.93, "principal_refractive_indices": [2.92, 2.93, 2.941], "birefringence": 0.02, "reflectance_below_the_gap": 0.241, "electronic_polarisability_Å3_per_formula_unit": 24.7, "electronic_permittivity_tensor": [[8.65, 0, 0], [0, 8.53, 0], [0, 0, 8.59]], "born_charges_e": [{"site": "Zn", "mean": 1.77, "tensor": [[1.95, 0, 0], [0, 1.55, 0], [0, 0, 1.82]]}, {"site": "Sc", "mean": 3.77, "tensor": [[4.44, 0, 0], [0, 2.58, 0.4], [0, -0.54, 4.28]]}, {"site": "In", "mean": 2.53, "tensor": [[2.38, 0, 0], [0, 3.02, 0], [0, 0, 2.2]]}, {"site": "Se1", "mean": -2.63, "tensor": [[-2.47, 0, 0], [0, -2.11, 0], [0, 0, -3.31]]}, {"site": "Se2", "mean": -2.72, "tensor": [[-3.15, 0, 0], [0, -2.52, 0.25], [0, 0.73, -2.5]]}]}, "ground_state": {"method": "r²SCAN+rVV10", "program": "dft", "energy_above_hull_meV_per_atom": 64, "magnetic_order": "none"}, "notes_on_the_results": {"notes": ["Where the gap without exact exchange is narrow or closed, as it is here, HSE06's electronic permittivity can be far off."]}, "run_times": {"this_property": ["HSE06 single point (12 atoms, 48 k-points): 32 s on 16 vCPUs (Intel Xeon).", "HSE06 DFPT permittivity and Born charges with their ground state (12 atoms, 48 k-points, further k-points of its own for the field's response): 4.1 min on 32 vCPUs (Intel Xeon).", "Together these used 2.3 vCPU-hours."]}}